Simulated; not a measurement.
{"formula": "Li3Ce2AgS6", "space_group": "C2/m", "property": "orbital make-up of the electronic states", "method": {"name": "r²SCAN, with Löwdin's projections of the states", "program": "our DFT code", "known_error": "In our tests on 61 crystals, our DFT code and VASP agreed within 0.05 eV on a centre and 1 point on a share nine times in ten, but another choice of orbitals often changes a share by 10 to 60% of itself, and typically moves a centre by 0.1 eV, or by 0.3 for an early metal's d and 0.7 for a metal's p."}, "notes": ["Our DFT code projects the states on free atoms' orbitals, made orthogonal by Löwdin's method, and our own script averages over energy, so counts and shares are approximate.", "A shell's centre is the mean energy of the middle 80% of its filled states, over all its element's atoms, and its marks are the means around their 10% and 90% points. Its count includes its share of the bonds, so a formally empty shell has one too.", "Energies are from the valence-band top, and states are counted down to −12 eV, or −17 for Ce 5d and S 3p. A shell may have gaps between its marks, so its centre is a mean and needn't be a level. Weight in a distant band can pull a mark far out, and the centre too.", "The shares of the highest filled and the lowest empty state are means over any states that are degenerate with them. Those within 0.3 eV can differ, since a flatter band nearby can outweigh that state.", "The rest of the states lies in shells that aren't named, such as most elements' outer s, or in no orbital, as between the atoms. Most metals' empty p shells aren't projected on, so their neighbours' counts and shares take in part of that weight.", "The d shell of Ce is wide enough to take in part of the neighbours' states, so its weight in the filled states can be too high.", "These states are calculated without spin–orbit coupling, which would split Ce 4f.", "The remaining notes are on the crystal's structure and ground state.", "r²SCAN leaves the 4f electron of trivalent Ce at the Fermi level, which can make an insulator a metal. A partly filled 4f shell has several states in r²SCAN, and a calculation can end in one that is up to 0.1 eV per atom above the lowest.", "r²SCAN puts Cu's and Ag's filled d levels too high, so such a compound's gap is typically 0.6 to 1.1 eV too narrow, and can close."], "caution": "The crystal's structure or ground state is in some doubt; see the notes after the results.", "values": {"filled_shells": {"Ag 4d": {"electrons_per_atom": 9.8, "centre_eV": -3.36, "lower_mark_eV": -4.2, "upper_mark_eV": -1.5}, "Ce 5d": {"electrons_per_atom": 2.2, "centre_eV": null, "lower_mark_eV": null, "upper_mark_eV": -1.9}, "Ce 4f": {"electrons_per_atom": 1.0, "centre_eV": -1.5, "lower_mark_eV": -2.8, "upper_mark_eV": -0.4}, "S 3p": {"electrons_per_atom": 4.7, "centre_eV": -2.51, "lower_mark_eV": -4.0, "upper_mark_eV": -1.1}}, "shares_within_0.3_eV_of_the_valence_band_top_percent": {"S 3p": 61, "Ag 4d": 17, "Ce 4f": 16, "Ce 5d": 4, "the rest": 2}, "shares_within_0.3_eV_of_the_conduction_band_bottom_percent": {"Ce 4f": 96, "S 3p": 2, "Ce 5d": 1, "the rest": 1}, "shares_of_the_highest_filled_state_percent": {"S 3p": 56, "Ce 4f": 24, "Ag 4d": 15, "Ce 5d": 3, "the rest": 1}, "shares_of_the_lowest_empty_state_percent": {"Ce 4f": 98, "Ce 5d": 1, "the rest": 1}}, "structure": {"cell": {"a": 16.544, "b": 3.998, "c": 7.593, "beta": 104.33}, "sites": [["Li", "2a", 0, 0, 0], ["Li", "4i", 0.3377, 0, 0.678], ["Ag", "2c", 0, 0, 0.5], ["Ce", "4i", 0.3461, 0, 0.1936], ["S", "4i", 0.1687, 0, 0.0693], ["S", "4i", 0.1708, 0, 0.5767], ["S", "4i", 0.4943, 0, 0.7541]], "relaxed_in": "r²SCAN", "starting_structure": "a calculated one from the Alexandria database"}, "ground_state": {"method": "r²SCAN", "program": "our DFT code", "energy_above_hull_meV_per_atom": 37, "magnetic_order": "none"}, "notes_on_the_results": {"notes": ["Part of Ce 5d lies far down, among the s bands, which pull its lower mark down to −12.2 eV, and can pull its centre too, which comes out at −4.15 eV, so neither is given as a value.", "The remaining notes are on the crystal's structure and ground state.", "Its Ce comes out tetravalent, with no moment, which is doubtful in a compound without N, O, F or Cl: in our tests Ce was trivalent in all 30 such compounds that had a gap and a measured structure, though most of their formulas ask for that. So the real crystal, if it exists, may have moments on Ce, and then a narrower gap or none, whatever the method's usual error."]}, "run_times": {"this_property": ["Our DFT code, r²SCAN single point with density of states (12 atoms, 256 k-points, 1,568-point k-mesh for the density of states): 35 s on 16 vCPUs (AMD EPYC)."]}}